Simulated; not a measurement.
{"formula": "C3H9Li2NO7S", "space_group": "P-1", "property": "Seebeck coefficient against doping and temperature", "of": {"carriers": "holes"}, "method": {"name": "Boltzmann equation at a constant relaxation time, on HSE06's bands with spin–orbit coupling, as our own script fitted them to its levels and r²SCAN's", "program": "The DFT code and BoltzTraP2 26.3.1", "known_error": "In our only tests with gaps over 1 eV in r²SCAN, on three oxides and TiCoSb, whose gaps reach 2.2 eV, it fell short of all 14 measured coefficients, typically by a third. Our checks add no k-points between the lines that a note describes, so a value can occasionally be off by several times what they show, above all where many bands cross near an edge, as in a supercell."}, "notes": ["Each mass is that of one parabolic band with as many holes and the same conductivity or Seebeck coefficient.", "The values without an axis are for grains of all orientations side by side. In so low a symmetry the axes are the conductivity's principal ones, which are found anew at each doping and temperature.", "While one sign of carrier conducts, the coefficient depends on how the relaxation time changes with energy, and not on its length. The second set of values has scattering in proportion to the density of states, which in doped crystals missed measurements by more, nearly always falling short, and sometimes had the wrong sign.", "Doping only moves the Fermi level in the static crystal's bands, which is crude at 10²¹ per cm³. Phonon drag and polarons are left out, and whether the crystal can be so doped or so heated isn't calculated.", "The remaining notes are on the crystal's structure and ground state.", "The gap in r²SCAN+rVV10 is typically 20 to 30% too narrow, by our tests."], "caution": "Some of these results are doubtful; see the notes after them.", "structure": {"cell": {"a": 5.042, "b": 9.227, "c": 9.647, "alpha": 63.76, "beta": 82.8, "gamma": 86.25}, "sites": [["Li", "2i", 0.2289, 0.249, 0.1909], ["Li", "2i", 0.2389, 0.882, 0.9109], ["C", "2i", 0.258, 0.702, 0.4609], ["C", "2i", 0.2958, 0.8131, 0.6553], ["C", "2i", 0.4389, 0.733, 0.5585], ["O", "2i", 0.0518, 0.8487, 0.6428], ["O", "2i", 0.1362, 0.1697, 0.045], ["O", "2i", 0.221, 0.476, 0.1053], ["O", "2i", 0.1968, 0.3879, 0.7824], ["O", "2i", 0.2783, 0.1119, 0.8244], ["O", "2i", 0.4204, 0.7594, 0.0898], ["O", "2i", 0.4299, 0.8398, 0.7437], ["N", "2i", 0.1771, 0.8583, 0.3352], ["H", "2i", 0.0342, 0.8449, 0.2738], ["H", "2i", 0.0536, 0.5217, 0.1333], ["H", "2i", 0.0779, 0.6398, 0.5313], ["H", "2i", 0.0975, 0.9377, 0.3786], ["H", "2i", 0.3592, 0.631, 0.4046], ["H", "2i", 0.3422, 0.9098, 0.258], ["H", "2i", 0.352, 0.5524, 0.0976], ["H", "2i", 0.3919, 0.1916, 0.5142], ["H", "2i", 0.5227, 0.6187, 0.6388], ["S", "2i", 0.2963, 0.2302, 0.8896]], "relaxed_in": "r²SCAN+rVV10", "starting_structure": "a measured one from the Crystallography Open Database"}, "values": {"net_doping_per_cm3": [1e+18, 1e+19, 1e+20, 1e+21], "seebeck_coefficient_microvolt_per_K": {"300 K": [772, 574, 375, 179], "600 K": [843, 644, 446, 250], "900 K": [880, 682, 483, 286]}, "seebeck_coefficient_with_scattering_by_density_of_states_microvolt_per_K": {"300 K": [782, 584, 386, 193], "600 K": [838, 639, 441, 242], "900 K": [871, 672, 474, 276]}, "seebeck_coefficient_by_axis_microvolt_per_K": {"best conducting": {"300 K": [762, 563, 365, 166], "600 K": [827, 629, 430, 234], "900 K": [863, 665, 467, 269]}, "second": {"300 K": [792, 593, 396, 205], "600 K": [864, 666, 468, 271], "900 K": [900, 701, 503, 306]}, "third": {"300 K": [806, 608, 410, 212], "600 K": [880, 681, 483, 286], "900 K": [911, 713, 514, 315]}}, "conductivity_over_relaxation_time_1e18_per_ohm_m_s": {"300 K": [0.00053, 0.0053, 0.052, 0.46], "600 K": [0.00036, 0.0036, 0.035, 0.34], "900 K": [0.00028, 0.0028, 0.028, 0.27]}, "conductivity_over_relaxation_time_by_axis_1e18_per_ohm_m_s": {"best conducting": {"300 K": [0.0011, 0.011, 0.11, 0.95], "600 K": [0.00068, 0.0068, 0.068, 0.63], "900 K": [0.0005, 0.005, 0.05, 0.48]}, "second": {"300 K": [0.00028, 0.0028, 0.028, 0.26], "600 K": [0.00023, 0.0023, 0.023, 0.23], "900 K": [0.0002, 0.002, 0.02, 0.2]}, "third": {"300 K": [0.00017, 0.0017, 0.017, 0.16], "600 K": [0.00015, 0.0015, 0.015, 0.15], "900 K": [0.00014, 0.0014, 0.014, 0.14]}}, "fermi_level_below_the_valence_band_top_eV": {"300 K": [-0.19, -0.14, -0.08, -0.01], "600 K": [-0.43, -0.31, -0.19, -0.06], "900 K": [-0.67, -0.5, -0.32, -0.13]}, "conductivity_mass_in_electron_masses": {"300 K": [53, 53, 54, 62], "600 K": [79, 79, 80, 84], "900 K": [99, 100, 100, 100]}, "seebeck_mass_in_electron_masses": {"300 K": [8.6, 8.6, 8.6, 8.0], "600 K": [7.5, 7.5, 7.4, 7.3], "900 K": [6.7, 6.7, 6.6, 6.5]}, "highest_power_factor_over_relaxation_time_1e10_W_per_m_K2_s": {"300 K": 1.5, "600 K": 2.1, "900 K": 2.2}, "doping_at_that_power_factor_per_cm3": {"300 K": 9e+20, "600 K": 1e+21, "900 K": 1e+21}, "seebeck_coefficient_at_that_power_factor_microvolt_per_K": {"300 K": 189, "600 K": 250, "900 K": 286}, "gap_of_these_bands_eV": 7.19}, "ground_state": {"method": "r²SCAN+rVV10", "program": "dft", "energy_above_hull_meV_per_atom": 60, "magnetic_order": "none"}, "notes_on_the_results": {"notes": ["The holes are so heavy that they may hop rather than move in bands, which the calculation assumes.", "The bands are r²SCAN's, corrected by a fit to HSE06's own levels at 38 k-points. Near the edges the fit misses a point that is left out of it by about 5 meV, on average.", "The bands have a gap of 7.19 eV, against a gap of 5.86 eV in r²SCAN with spin–orbit coupling.", "Within 0.3 eV of their top, the valence bands have maxima at the zone-boundary point k = (0.5, 0.5, 0.5) (one valley), at the zone-boundary point k = (0.5, 0, 0.5) (one valley, 0.06 eV lower), at the zone-boundary point k = (0.5, 0, 0.5) (one valley, 0.14 eV lower), at the zone-boundary point k = (0.5, 0, 0.5) (one valley, 0.18 eV lower) and further off at other points. Here k is in the reciprocal axes of the conventional cell. Valleys with a barrier of under 15 meV between them count as one. Where two bands cross, the interpolation can make the crossing look like a valley.", "The sums count the calculated bands' states within 1.2 eV of the band edges, with BoltzTraP2's limit on the Fermi function's argument (fd._FD_XMAX) set to 60. For the second set, our script finds the mean squared velocity at each energy in bins of 0.005 meV, on up to eight randomly shifted k-meshes.", "BoltzTraP2 interpolated the bands from 452 k-points that symmetry leaves distinct, and misses further points near the edges by about 1 meV. The crystal's lattice planes lie up to 8.6 Å apart, so each k-point near a band edge was put on a line of 16 across the zone, at right angles to those planes. As a check, the sums were repeated with lines of half as many, and with a Fourier series that is smoother from one line to the next, each time with other random shifts. That changes the given tables of Seebeck coefficients and conductivities by 2% or less, with a coefficient's size taken as at least 86 μV/K and at most 500.", "The highest power factor is sought among the dopings of 10¹⁷ to 10²¹ per cm³ that give the coefficient the carriers' own sign, and leave the Fermi level within 0.5 eV of the gap. At 600 and 900 K it is still rising at one of those limits.", "The remaining notes are on the crystal's structure and ground state.", "The crystal's relaxation moved far from the starting structure.", "Its volume ends 5% smaller than in the measured structure from which it began. The calculation leaves out thermal and zero-point expansion."]}, "run_times": {"this_property": ["r²SCAN single point, 2 runs (46 atoms): 7 s (36 k-points) and 18 s (112 k-points) on 16 vCPUs (AMD EPYC).", "r²SCAN single point with band energies, 2 runs (46 atoms, 36 k-points): 11 s (bands at 29 k-points) and 19 s (bands at 113 k-points) on 16 vCPUs (AMD EPYC).", "r²SCAN+SOC single point with band energies, 3 runs (46 atoms, 36 k-points): from 12 s (bands at 8 k-points) to 90 s (bands at 58 k-points) on 16 vCPUs, summing to 2.1 min.", "Gaussian-process model of a hybrid's correction to the bands, 3 runs: 1 to 2 s each on 4 vCPUs (AMD EPYC), summing to 4 s.", "HSE06+SOC single point with band energies, 3 runs (46 atoms, 12 k-points, light settings): from 2.1 min to 3.0 min (both of those: bands at 9 k-points) on 32 vCPUs (Intel Xeon), summing to 7.2 min.", "r²SCAN+SOC single point with band energies, 5 runs (46 atoms, 36 k-points, bands at 80 k-points): 80 s to 2.8 min each on 16 vCPUs (Intel Xeon), summing to 9.8 min.", "BoltzTraP2, band interpolation and Boltzmann transport, 3 runs (46 atoms, 18 bands): from 31 s (228 irreducible k-points) to 37 s (452 irreducible k-points) on 4 vCPUs (AMD EPYC), summing to 1.7 min.", "BoltzTraP2, band interpolation and search for valleys (46 atoms, 18 bands, 58 irreducible k-points): 3 s on 4 vCPUs (AMD EPYC).", "Together these used 7.4 vCPU-hours."]}}